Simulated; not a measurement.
{"formula": "TiAs2O7", "space_group": "C2/c", "property": "infrared spectrum", "method": {"name": "r²SCAN, from the harmonic vibrations at Γ and the Born charges", "program": "dft", "known_error": "In our tests of r²SCAN on 200 measured infrared and Raman lines of 41 crystals, half of the frequencies were within 1.6% and nine in ten within 7%, soft ones worst, but no intensity was compared with a measurement."}, "notes": ["By symmetry, the optical modes are 13Ag + 14Bg, seen in Raman spectra alone; and 15Au + 15Bu, seen in infrared spectra alone.", "The lines are at their harmonic, transverse frequencies. Stability away from Γ wasn't calculated. Intensities are areas, averaged over directions and for a mole of the formula as it's written. A relative one has the largest as 100, and is null where symmetry forbids the line. Brackets give the direction of the field that is absorbed. Only the main shares of the kinetic energy are given. A line with no motion named may still stretch bonds.", "The remaining notes are on the crystal's structure and ground state.", "In a wide-gap oxide of Ti, V, Nb, Ta, Mo or W, the gap in r²SCAN is typically 0 to 15% below the measured edge of absorption, by our tests."], "structure": {"cell": {"a": 6.903, "b": 7.973, "c": 9.459, "beta": 103.96}, "sites": [["Ti", "4a", 0, 0, 0], ["As", "8f", 0.1945, 0.3664, 0.1988], ["O", "4e", 0, 0.4716, 0.25], ["O", "8f", 0.1059, 0.1817, 0.13], ["O", "8f", 0.1296, 0.1607, 0.6466], ["O", "8f", 0.2408, 0.0086, 0.9228]], "relaxed_in": "r²SCAN", "starting_structure": "a measured one from the Crystallography Open Database"}, "values": {"infrared_active_lines": 30, "strongest_line_cm-1": 800, "its_intensity_km_per_mol": 2371, "total_intensity_km_per_mol": 13091, "highest_polar_longitudinal_frequency_cm-1": 1013, "lines": [{"frequency_cm-1": 82, "symmetry": "Bg", "relative_intensity": null, "raman_active": true, "kinetic_energy": "O 83%, As 17%"}, {"frequency_cm-1": 82, "symmetry": "Ag", "relative_intensity": null, "raman_active": true, "kinetic_energy": "As 52%, O 48%", "motion": "shifts As₂O₇ groups"}, {"frequency_cm-1": 100, "symmetry": "Bu (⊥ b)", "relative_intensity": 2, "raman_active": false, "kinetic_energy": "As 41%, O 37%, Ti 22%", "motion": "turns As₂O₇ groups"}, {"frequency_cm-1": 118, "symmetry": "Bg", "relative_intensity": null, "raman_active": true, "kinetic_energy": "As 51%, O 49%", "motion": "shifts As₂O₇ groups"}, {"frequency_cm-1": 118, "symmetry": "Ag", "relative_intensity": null, "raman_active": true, "kinetic_energy": "O 85%", "motion": "bends As₂O₇ groups"}, {"frequency_cm-1": 135, "symmetry": "Au (∥ b)", "relative_intensity": 0, "raman_active": false, "kinetic_energy": "As 56%, Ti 23%, O 21%"}, {"frequency_cm-1": 152, "symmetry": "Bu (⊥ b)", "relative_intensity": 1, "raman_active": false, "kinetic_energy": "O 82%", "motion": "bends As₂O₇ groups"}, {"frequency_cm-1": 161, "symmetry": "Au (∥ b)", "relative_intensity": 3, "raman_active": false, "kinetic_energy": "O 46%, As 28%, Ti 25%", "motion": "bends As₂O₇ groups"}, {"frequency_cm-1": 172, "symmetry": "Au (∥ b)", "relative_intensity": 0, "raman_active": false, "kinetic_energy": "O 73%, Ti 18%", "motion": "bends As₂O₇ groups"}, {"frequency_cm-1": 178, "symmetry": "Bg", "relative_intensity": null, "raman_active": true, "kinetic_energy": "As 50%, O 50%"}, {"frequency_cm-1": 191, "symmetry": "Ag", "relative_intensity": null, "raman_active": true, "kinetic_energy": "O 67%, As 33%"}, {"frequency_cm-1": 209, "symmetry": "Bg", "relative_intensity": null, "raman_active": true, "kinetic_energy": "O 62%, As 38%"}, {"frequency_cm-1": 220, "symmetry": "Bu (⊥ b)", "relative_intensity": 3, "raman_active": false, "kinetic_energy": "O 78%"}, {"frequency_cm-1": 241, "symmetry": "Bu (⊥ b)", "relative_intensity": 68, "raman_active": false, "kinetic_energy": "O 70%, Ti 20%", "motion": "bends As₂O₇ groups"}, {"frequency_cm-1": 242, "symmetry": "Au (∥ b)", "relative_intensity": 19, "raman_active": false, "kinetic_energy": "O 67%, Ti 29%", "motion": "bends As₂O₇ groups"}, {"frequency_cm-1": 246, "symmetry": "Bu (⊥ b)", "relative_intensity": 45, "raman_active": false, "kinetic_energy": "O 73%", "motion": "bends As₂O₇ groups"}, {"frequency_cm-1": 248, "symmetry": "Bg", "relative_intensity": null, "raman_active": true, "kinetic_energy": "O 86%", "motion": "bends As₂O₇ groups"}, {"frequency_cm-1": 262, "symmetry": "Au (∥ b)", "relative_intensity": 0, "raman_active": false, "kinetic_energy": "O 63%, Ti 36%", "motion": "bends As₂O₇ groups"}, {"frequency_cm-1": 264, "symmetry": "Ag", "relative_intensity": null, "raman_active": true, "kinetic_energy": "O 70%, As 30%", "motion": "bends As₂O₇ groups"}, {"frequency_cm-1": 279, "symmetry": "Au (∥ b)", "relative_intensity": 11, "raman_active": false, "kinetic_energy": "O 77%", "motion": "bends As₂O₇ groups"}, {"frequency_cm-1": 281, "symmetry": "Bu (⊥ b)", "relative_intensity": 2, "raman_active": false, "kinetic_energy": "O 65%, Ti 35%", "motion": "bends As₂O₇ groups"}, {"frequency_cm-1": 283, "symmetry": "Bu (⊥ b)", "relative_intensity": 4, "raman_active": false, "kinetic_energy": "Ti 44%, O 42%"}, {"frequency_cm-1": 292, "symmetry": "Ag", "relative_intensity": null, "raman_active": true, "kinetic_energy": "O 64%, As 36%", "motion": "bends As₂O₇ groups"}, {"frequency_cm-1": 304, "symmetry": "Bu (⊥ b)", "relative_intensity": 11, "raman_active": false, "kinetic_energy": "O 79%", "motion": "bends As₂O₇ groups"}, {"frequency_cm-1": 314, "symmetry": "Bg", "relative_intensity": null, "raman_active": true, "kinetic_energy": "O 98%", "motion": "bends As₂O₇ groups"}, {"frequency_cm-1": 317, "symmetry": "Bg", "relative_intensity": null, "raman_active": true, "kinetic_energy": "As 51%, O 49%"}, {"frequency_cm-1": 340, "symmetry": "Au (∥ b)", "relative_intensity": 0, "raman_active": false, "kinetic_energy": "O 67%, As 22%", "motion": "bends As₂O₇ groups"}, {"frequency_cm-1": 366, "symmetry": "Au (∥ b)", "relative_intensity": 21, "raman_active": false, "kinetic_energy": "O 74%, Ti 23%", "motion": "bends As₂O₇ groups"}, {"frequency_cm-1": 367, "symmetry": "Ag", "relative_intensity": null, "raman_active": true, "kinetic_energy": "O 78%, As 22%", "motion": "bends As₂O₇ groups"}, {"frequency_cm-1": 369, "symmetry": "Bg", "relative_intensity": null, "raman_active": true, "kinetic_energy": "O 94%", "motion": "bends As₂O₇ groups"}, {"frequency_cm-1": 395, "symmetry": "Ag", "relative_intensity": null, "raman_active": true, "kinetic_energy": "O 63%, As 37%", "motion": "bends As₂O₇ groups"}, {"frequency_cm-1": 405, "symmetry": "Bg", "relative_intensity": null, "raman_active": true, "kinetic_energy": "O 90%", "motion": "bends As₂O₇ groups"}, {"frequency_cm-1": 405, "symmetry": "Au (∥ b)", "relative_intensity": 6, "raman_active": false, "kinetic_energy": "O 50%, Ti 31%, As 19%", "motion": "bends As₂O₇ groups"}, {"frequency_cm-1": 408, "symmetry": "Bu (⊥ b)", "relative_intensity": 33, "raman_active": false, "kinetic_energy": "O 59%, Ti 34%", "motion": "stretches Ti–O"}, {"frequency_cm-1": 419, "symmetry": "Bu (⊥ b)", "relative_intensity": 8, "raman_active": false, "kinetic_energy": "Ti 43%, As 29%, O 28%"}, {"frequency_cm-1": 419, "symmetry": "Ag", "relative_intensity": null, "raman_active": true, "kinetic_energy": "O 96%", "motion": "bends As₂O₇ groups"}, {"frequency_cm-1": 433, "symmetry": "Ag", "relative_intensity": null, "raman_active": true, "kinetic_energy": "O 89%", "motion": "bends As₂O₇ groups"}, {"frequency_cm-1": 441, "symmetry": "Au (∥ b)", "relative_intensity": 0, "raman_active": false, "kinetic_energy": "O 47%, As 28%, Ti 25%", "motion": "bends As₂O₇ groups"}, {"frequency_cm-1": 488, "symmetry": "Bg", "relative_intensity": null, "raman_active": true, "kinetic_energy": "O 84%, As 16%", "motion": "bends As₂O₇ groups"}, {"frequency_cm-1": 496, "symmetry": "Bu (⊥ b)", "relative_intensity": 14, "raman_active": false, "kinetic_energy": "O 67%, Ti 19%", "motion": "bends As₂O₇ groups"}, {"frequency_cm-1": 506, "symmetry": "Au (∥ b)", "relative_intensity": 8, "raman_active": false, "kinetic_energy": "O 53%, Ti 41%", "motion": "stretches Ti–O"}, {"frequency_cm-1": 579, "symmetry": "Ag", "relative_intensity": null, "raman_active": true, "kinetic_energy": "O 75%, As 25%", "motion": "stretches As–O symmetrically"}, {"frequency_cm-1": 584, "symmetry": "Au (∥ b)", "relative_intensity": 11, "raman_active": false, "kinetic_energy": "O 68%, As 26%", "motion": "stretches As–O symmetrically"}, {"frequency_cm-1": 768, "symmetry": "Bu (⊥ b)", "relative_intensity": 56, "raman_active": false, "kinetic_energy": "O 89%", "motion": "stretches As–O"}, {"frequency_cm-1": 774, "symmetry": "Bg", "relative_intensity": null, "raman_active": true, "kinetic_energy": "O 90%", "motion": "stretches As–O antisymmetrically"}, {"frequency_cm-1": 800, "symmetry": "Bu (⊥ b)", "relative_intensity": 100, "raman_active": false, "kinetic_energy": "O 81%, As 19%", "motion": "stretches As–O antisymmetrically"}, {"frequency_cm-1": 816, "symmetry": "Au (∥ b)", "relative_intensity": 34, "raman_active": false, "kinetic_energy": "O 82%, As 17%", "motion": "stretches As–O antisymmetrically"}, {"frequency_cm-1": 826, "symmetry": "Bu (⊥ b)", "relative_intensity": 28, "raman_active": false, "kinetic_energy": "O 80%, As 19%", "motion": "stretches As–O antisymmetrically"}, {"frequency_cm-1": 828, "symmetry": "Au (∥ b)", "relative_intensity": 44, "raman_active": false, "kinetic_energy": "O 81%, As 19%", "motion": "stretches As–O antisymmetrically"}, {"frequency_cm-1": 828, "symmetry": "Ag", "relative_intensity": null, "raman_active": true, "kinetic_energy": "O 85%", "motion": "stretches As–O antisymmetrically"}, {"frequency_cm-1": 829, "symmetry": "Bg", "relative_intensity": null, "raman_active": true, "kinetic_energy": "O 83%, As 17%", "motion": "stretches As–O antisymmetrically"}, {"frequency_cm-1": 839, "symmetry": "Ag", "relative_intensity": null, "raman_active": true, "kinetic_energy": "O 83%, As 17%", "motion": "stretches As–O antisymmetrically"}, {"frequency_cm-1": 906, "symmetry": "Bg", "relative_intensity": null, "raman_active": true, "kinetic_energy": "O 97%", "motion": "stretches As–O"}, {"frequency_cm-1": 911, "symmetry": "Bu (⊥ b)", "relative_intensity": 3, "raman_active": false, "kinetic_energy": "O 98%", "motion": "stretches As–O"}, {"frequency_cm-1": 942, "symmetry": "Au (∥ b)", "relative_intensity": 12, "raman_active": false, "kinetic_energy": "O 92%", "motion": "stretches As–O symmetrically"}, {"frequency_cm-1": 970, "symmetry": "Ag", "relative_intensity": null, "raman_active": true, "kinetic_energy": "O 97%", "motion": "stretches As–O symmetrically"}, {"frequency_cm-1": 1009, "symmetry": "Bg", "relative_intensity": null, "raman_active": true, "kinetic_energy": "O 86%", "motion": "stretches As–O antisymmetrically"}]}, "ground_state": {"method": "r²SCAN", "program": "dft", "energy_above_hull_meV_per_atom": 0, "magnetic_order": "none"}, "notes_on_the_results": {"notes": ["The Born charges, as means over directions and each element's atoms, are 6.23 for Ti, 4.53 for As and −2.18 for O."]}, "run_times": {"this_property": ["r²SCAN DFPT Γ-point phonons, permittivity and Born charges with their ground state (20 atoms, 45 k-points, 45-point k-mesh for the density and further k-points of its own for the field's response): 58 s on 16 vCPUs (AMD EPYC)."]}}